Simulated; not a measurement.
{"formula": "BaCaGe", "space_group": "P4/nmm", "property": "spin–orbit splittings at the band edges", "method": {"name": "r²SCAN with spin–orbit coupling", "program": "dft", "known_error": "In our tests on 11 semiconductors with no atom heavier than tellurium, r²SCAN's split-off energies were typically 5% under the measured ones (in Carrier and Wei, arXiv:cond-mat/0403409), while its gaps are usually too narrow, and its spin splittings have had only one test against measurement (Sakano et al., arXiv:1205.3005)."}, "notes": ["The bands, and so the gap, were made self-consistent with spin–orbit coupling, with no atom moved.", "The crystal has an inversion, which with time reversal keeps every level twofold, so no band's spins are split."], "caution": "Some of these results are doubtful; see the notes after them.", "values": {"r²SCAN_gap_without_the_coupling_eV": 0.24, "r²SCAN_gap_with_the_coupling_eV": 0.18, "valence_top_at": "Γ", "conduction_bottom_at": "Γ", "valence_spin_splitting_meV": 0, "valence_spin_splitting_coefficient_α_eV_Å": 0, "conduction_spin_splitting_meV": 0, "conduction_spin_splitting_coefficient_α_eV_Å": 0}, "structure": {"origin_choice": 2, "cell": {"a": 5.08, "c": 7.917}, "sites": [["Ba", "2c", 0.25, 0.25, 0.3637], ["Ca", "2a", 0.75, 0.25, 0], ["Ge", "2c", 0.25, 0.25, 0.7824]], "relaxed_in": "r²SCAN", "starting_structure": "a calculated one from the Alexandria database"}, "ground_state": {"method": "r²SCAN", "program": "dft", "energy_above_hull_meV_per_atom": 0, "magnetic_order": "none"}, "notes_on_the_results": {"notes": ["In so narrow a gap the coupling may have inverted the bands, which this calculation doesn't check.", "Without the coupling, neither edge is a threefold level that lies clear of the other bands, so no split-off energy is given.", "The remaining notes are on the crystal's structure and ground state.", "In r²SCAN, a gap as narrow as this crystal's is often half the real one, or less."]}, "run_times": {"this_property": ["r²SCAN+SOC single point with band energies (6 atoms, 72 k-points, with a search for the band edges over many further k-points): 11 s on 16 vCPUs (AMD EPYC)."]}}